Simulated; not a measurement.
{"formula": "TbPO4", "space_group": "I4_1/amd", "property": "the electronic and static permittivities, Born charges and optical vibrations at Γ", "method": {"name": "the dielectric response, starting from the crystal as relaxed in HSEsol", "program": "our DFT code", "run_in": "HSEsol", "as_run": ["Our DFT code calculated the response to a field and the vibrations at Γ by perturbation theory in HSEsol, for the relaxed crystal."], "by_quantity": ["birefringence: HSEsol, of the electrons alone, at long wavelengths; in size", "refractive index: HSEsol, of the electrons alone, at long wavelengths"], "in_general": "Perturbation theory gives the electronic permittivity and, except in most magnets, the Born charges. Where it can't take the ground state's functional, another stands in. Harmonic vibrations give the ions' part. Against measurements, r²SCAN's electronic permittivity was typically 5% off (HSE06's 2%), at worst 31% high or 66% low, and the top frequency 3%. Across 120 crystals, r²SCAN's static permittivity was typically 4% off below 20, and 21% above. Our DFT code gives the electrons' response and force constants. A repeat uses VASP. Our own scripts take slopes where runs give only forces or Berry phases, impose symmetry and sum rules, find the modes, and apply Gonze and Lee's formulas.", "caveats": ["Our PAW files hold the 4f electrons of Tb in the core, as those of a trivalent ion, so its 4f moments and levels are left out unless a method treats that shell by name."]}, "notes": ["Our DFT code calculated the response to a field and the vibrations at Γ by perturbation theory in HSEsol, for the relaxed crystal."], "structure": {"origin_choice": 2, "cell": {"a": 6.88, "c": 5.995}, "sites": [["Tb", "4a", 0, 0.75, 0.125], ["P", "4b", 0, 0.25, 0.375], ["O", "16h", 0, 0.0756, 0.2158]], "relaxed_in": "HSEsol", "starting_structure": "a measured one from the Crystallography Open Database"}, "values": {"electronic_permittivity": 3.07, "static_permittivity": 8.2, "refractive_index": 1.752, "birefringence": 0.097, "lowest_optical_vibration_at_Γ_in_cm⁻¹": 118, "highest_vibration_at_Γ_without_the_longitudinal_shift_in_cm⁻¹": 1088, "highest_vibration_at_Γ_with_the_longitudinal_shift_in_cm⁻¹": 1216}, "notes_on_the_results": {"notes": ["Electronic permittivity ε∞, with the ions held: 2.95 in the plane of a and b and 3.30 along c, with a mean of 3.07. Well below the gap and above the vibrations, the mean gives a refractive index of 1.752, and the birefringence is 0.097, with the higher index for a field along c.", "Born charges in e, as means over directions: Tb +3.94, P +3.75 (principal values +3.42, +3.42 and +4.43), O −1.92 (principal values −2.91, −1.81 and −1.04).", "Static permittivity, with the ions free and the cell held: 7.83 in the plane of a and b and 8.80 along c, with a mean of 8.15. Of the 5.08 that the ions add to the mean, 2.40 comes from the vibration at 203 cm⁻¹ (kinetic energy 49% O, 35% Tb and 16% P), 1.46 from that at 280 cm⁻¹ (53% O, 36% Tb and 10% P) and 0.49 from that at 1019 cm⁻¹ (59% O and 41% P). The polar vibrations' mean frequency, weighted by what each adds and taken over inverse squares, is 252 cm⁻¹.", "Optical vibrations at Γ, without the longitudinal shift, run from 118 to 1088 cm⁻¹, and number 33. The lowest one's kinetic energy is 100% O, and the highest one's 60% O and 40% P. With the field that a long polar wave brings, the highest frequency in any direction is 1216 cm⁻¹, and that vibration's kinetic energy is 53% O and 47% P."]}, "run_times": {"this_calculation": ["Our DFT code, HSEsol DFPT Γ-point phonons with their ground state (12 atoms, 4×4×4 k-mesh): 7.1 min on 16 vCPUs (AMD EPYC).", "Our DFT code, HSEsol single point (12 atoms, 3×3×3 k-mesh): 16 s on 16 vCPUs (AMD EPYC).", "Our DFT code, HSEsol DFPT permittivity and Born charges with their ground state (12 atoms, 3×3×3 k-mesh, 4×4×4 k-mesh for the field's response in a reduced basis, 3×3×3 k-mesh for the exact exchange in that response): 10 min on 16 vCPUs (AMD EPYC).", "Together these used 4.7 vCPU-hours."]}}